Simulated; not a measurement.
{"formula": "Rb2KAlAs2", "space_group": "Ibam", "property": "spin–orbit splittings at the band edges", "method": {"name": "r²SCAN with spin–orbit coupling", "program": "dft", "known_error": "In our tests on 11 semiconductors with no atom heavier than tellurium, r²SCAN's split-off energies were typically 5% under the measured ones (in Carrier and Wei, arXiv:cond-mat/0403409), while its gaps are usually too narrow, and its spin splittings have had only one test against measurement (Sakano et al., arXiv:1205.3005)."}, "notes": ["The bands, and so the gap, were made self-consistent with spin–orbit coupling, with no atom moved.", "The crystal has an inversion, which with time reversal keeps every level twofold, so no band's spins are split.", "Coordinates of k are in the reciprocal axes of the conventional cell."], "caution": "The crystal's structure or ground state is in some doubt; see the notes after the results.", "values": {"r²SCAN_gap_without_the_coupling_eV": 1.06, "r²SCAN_gap_with_the_coupling_eV": 1.06, "valence_top_at": "near k = (0, 0.25, 0)", "conduction_bottom_at": "Γ", "valence_spin_splitting_meV": 0, "valence_spin_splitting_coefficient_α_eV_Å": 0, "conduction_spin_splitting_meV": 0, "conduction_spin_splitting_coefficient_α_eV_Å": 0}, "structure": {"cell": {"a": 7.636, "b": 15.04, "c": 6.67}, "sites": [["Rb", "8j", 0.231, 0.3225, 0], ["K", "4a", 0, 0, 0.25], ["Al", "4b", 0.5, 0, 0.25], ["As", "8j", 0.1795, 0.5892, 0]], "relaxed_in": "r²SCAN+rVV10", "starting_structure": "a calculated one from the Open Quantum Materials Database"}, "ground_state": {"method": "r²SCAN+rVV10", "program": "dft", "energy_above_hull_meV_per_atom": 0, "magnetic_order": "none"}, "notes_on_the_results": {"notes": ["Without the coupling, neither edge is a threefold level that lies clear of the other bands, so no split-off energy is given.", "The remaining notes are on the crystal's structure and ground state.", "At its size, the gap in r²SCAN+rVV10 is typically 20 to 40% too narrow, by our tests, and can be under half the real one."]}, "run_times": {"this_property": ["r²SCAN single point, 2 runs (12 atoms): 8 s (32 k-points) and 24 s (96 k-points) on 4 vCPUs (Intel Xeon).", "r²SCAN single point with band energies, 2 runs (12 atoms, 32 k-points): 15 s (bands at 30 k-points) and 17 s (bands at 4 k-points) on 4 vCPUs (Intel Xeon).", "r²SCAN+SOC single point with band energies (12 atoms, 32 k-points, with a search for the band edges over many further k-points): 26 s on 16 vCPUs (Intel Xeon).", "Together these used 11 vCPU-minutes."]}}